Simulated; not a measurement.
{"formula": "Pb3MnBr6Cl2", "space_group": "C2/m", "property": "orbital make-up of the electronic states", "method": {"name": "r²SCAN+U+rVV10 (U = 1.7 eV on Mn), with Löwdin's projections of the states", "program": "our DFT code", "known_error": "In our tests on eleven compounds of Cr to Ni, VASP's U, which acts on other orbitals than our DFT code's, gave the d states 1 to 9 points more of the valence edge, in one made the lowest empty state another band's, and moved the d states' centre up by up to 0.4 eV and the anion's p down by up to 0.6 in the five where those were compared, while another choice of orbitals often changes a share by 10 to 60% of itself."}, "notes": ["Our DFT code projects the states on free atoms' orbitals, made orthogonal by Löwdin's method, and our own script averages over energy, so counts and shares are approximate.", "A shell's centre is the mean energy of the middle 80% of its filled states, over all its element's atoms, and its marks are the means around their 10% and 90% points. Its count includes its share of the bonds, so a formally empty shell has one too.", "The U lowers the filled states of the shell that it acts on and raises the empty ones, so these figures depend on its size.", "The shares of the highest filled and the lowest empty state are means over any states that are degenerate with them. Those within 0.3 eV can differ, since a flatter band nearby can outweigh that state.", "The rest of the states lies in shells that aren't named, such as most elements' outer s, or in no orbital, as between the atoms. Most metals' empty p shells aren't projected on, so their neighbours' counts and shares take in part of that weight.", "These states are calculated without spin–orbit coupling, which would split Br 4p and Pb 6p.", "The remaining notes are on the crystal's structure and ground state.", "In our tests on five chlorides and bromides, the gap in r²SCAN with a U was up to 1.5 eV too narrow.", "With spin–orbit coupling a gap in r²SCAN+U+rVV10 is usually too narrow, so it needn't be nearer the real one than the gap without.", "r²SCAN+U+rVV10 can choose the wrong magnetic order, or give one to a crystal that really has none."], "structure": {"cell": {"a": 14.633, "b": 8.382, "c": 6.364, "beta": 92.36}, "sites": [["Pb", "2a", 0, 0, 0], ["Pb", "4f", 0.25, 0.25, 0.5], ["Mn", "2d", 0, 0.5, 0.5], ["Br", "4i", 0.3556, 0, 0.7498], ["Br", "8j", 0.0793, 0.2686, 0.7456], ["Cl", "4i", 0.173, 0, 0.2338]], "relaxed_in": "r²SCAN+U+rVV10 (U = 1.7 eV on Mn)", "starting_structure": "a calculated one from the Alexandria database"}, "values": {"filled_shells": {"Pb 6s": {"electrons_per_atom": 2.0, "centre_eV": -6.36, "lower_mark_eV": -7.9, "upper_mark_eV": -0.6}, "Pb 6p": {"electrons_per_atom": 1.3, "centre_eV": null, "lower_mark_eV": null, "upper_mark_eV": -1.6}, "Mn 3d": {"electrons_per_atom": 5.2, "centre_eV": -3.19, "lower_mark_eV": -3.9, "upper_mark_eV": -1.0}, "Br 4p": {"electrons_per_atom": 5.5, "centre_eV": -1.73, "lower_mark_eV": -3.4, "upper_mark_eV": -0.4}, "Cl 3p": {"electrons_per_atom": 5.5, "centre_eV": -2.16, "lower_mark_eV": -3.8, "upper_mark_eV": -1.1}}, "shares_within_0.3_eV_of_the_valence_band_top_percent": {"Br 4p": 70, "Pb 6s": 12, "Cl 3p": 8, "Mn 3d": 8, "Pb 6p": 1, "the rest": 1}, "shares_within_0.3_eV_of_the_conduction_band_bottom_percent": {"Pb 6p": 76, "Br 4p": 5, "Mn 3d": 3, "Cl 3p": 2, "the rest": 15}, "shares_of_the_highest_filled_state_percent": {"Br 4p": 62, "Pb 6s": 21, "Cl 3p": 16, "the rest": 1}, "shares_of_the_lowest_empty_state_percent": {"Pb 6p": 85, "Cl 3p": 1, "Br 4p": 1, "the rest": 13}}, "ground_state": {"method": "r²SCAN+U+rVV10", "program": "our DFT code", "energy_above_hull_meV_per_atom": 69, "magnetic_order": "antiferromagnetic"}, "notes_on_the_results": {"notes": ["Part of Pb 6p lies far down, among the s bands, which pull its lower mark down to −14.2 eV, and can pull its centre too, which comes out at −4.15 eV, so neither is given as a value.", "Energies are from the valence-band top, and states are counted down to −12 eV, or −17 for Pb 6s, Pb 6p, Br 4p and Cl 3p. A shell may have gaps between its marks, so its centre is a mean and needn't be a level. Weight in a distant band can pull a mark far out, and the centre too."]}, "run_times": {"this_property": ["Our DFT code, r²SCAN+U+rVV10 single point with density of states (24 atoms, 4×4×4 k-mesh, 8×8×8 k-mesh for the density of states, spin-polarised): 5.0 min on 16 vCPUs (Intel Xeon)."]}}